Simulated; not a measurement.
{"formula": "Li2MnIrO6", "space_group": "C2", "property": "magnetic ground state among collinear orders", "method": {"name": "r²SCAN+U (U = 1.7 eV on Mn)", "program": "dft", "known_error": "On oxides and halides with a U in our tests, it told rightly whether a magnet has a net moment or is an antiferromagnet in 158 of 184, missed measured ordered moments by 0.3 μB on average, and gave an order to 10 of 11 that really have none. Its competing phases and elements may have used any of our builds. Put on one zero, their energies agreed within 0.13 meV per atom in nine of ten, but about one magnetic run in fifty ended in another state."}, "notes": ["The moments are spins alone, and a site's is that within a sphere whose radius is about 0.4 of its atom's shortest bond. That holds only a third to three quarters of a 4d or 5d ion's spin.", "A label such as O1 counts that element's sites, in the structure's order.", "The values with spin–orbit coupling rest on a further run, with no atom moved and the spins started along c. All the others leave it out.", "With spin–orbit coupling a gap in r²SCAN+U is usually too narrow, so it needn't be nearer the real one than the gap without.", "The magnetic orders were compared without spin–orbit coupling, which is strong on Ir, and can change which is lowest."], "caution": "Some of these results are doubtful; see the notes after them.", "values": {"magnetic_order": "antiferromagnetic", "kind_of_order_is_decided_in_this_method": true, "net_moment_μB_per_formula_unit": 0.0, "site_moments_μB": {"Mn": [2.58, -2.58], "Ir": [1.07, -1.07], "O1": [0.16, -0.16], "O2": [0.21, -0.21], "O3": [0.23, -0.23]}, "with_spin_orbit": {"sizes_of_spin_moments_μB": {"Mn": 2.58, "Ir": 1.01, "O": 0.19}}, "without_it_on_the_same_k_points": {"sizes_of_spin_moments_μB": {"Mn": 2.58, "Ir": 1.07, "O": 0.2}}, "list_of_orders": [{"order": "the ground state's order (spins opposed in all of the Ir–Mn pairs at 2.89 Å, none at 5.04 Å and all of the Mn–Mn pairs at 5.16 Å)", "energy_meV_per_magnetic_atom": -84}, {"order": "Ir opposed to Mn (spins opposed in all of the Ir–Mn pairs at 2.89 Å, all at 5.04 Å and none of the Mn–Mn pairs at 5.16 Å)", "energy_meV_per_magnetic_atom": -81}, {"order": "spins opposed in 2/3 of the Ir–Mn pairs at 2.89 Å, none at 5.04 Å and all of the Mn–Mn pairs at 5.16 Å", "energy_meV_per_magnetic_atom": -78}, {"order": "parallel spins", "energy_meV_per_magnetic_atom": 0}]}, "structure": {"cell": {"a": 5.124, "b": 8.545, "c": 5.159, "beta": 112.05}, "sites": [["Li", "2a", 0, 0, 0], ["Li", "2a", 0, 0.3665, 0], ["Mn", "2b", 0, 0.5397, 0.5], ["Ir", "2b", 0, 0.1992, 0.5], ["O", "4c", 0.2028, 0.3743, 0.7294], ["O", "4c", 0.2235, 0.1824, 0.2737], ["O", "4c", 0.2301, 0.5487, 0.2829]], "relaxed_in": "r²SCAN+U (U = 1.7 eV on Mn)", "starting_structure": "a calculated one from the Open Quantum Materials Database"}, "ground_state": {"method": "r²SCAN+U", "program": "dft", "energy_above_hull_meV_per_atom": 82}, "notes_on_the_results": {"notes": ["By their coarse meshes of k-points, the list's energies can be several meV off.", "Another structure of this formula, one from OQMD in space group C2 too but with its atoms arranged differently, lies 6 meV per atom below the crystal.", "Spins are opposed in all of the Ir–Mn pairs at 2.90 Å.", "This is the lowest state found from 18 collinear starts. The list's distances and energies, per Mn or Ir atom, are from rougher runs with fewer k-points, on the structure relaxed from parallel spins. With the two compared states relaxed and with the full k-points, this state lies 94 meV per Mn or Ir atom below parallel spins. The list leaves out further states, from −74 up.", "The crystal has moments on Ir, which has no U, and in our tests on such compounds the gap in r²SCAN+U was typically a third of HSE06's."]}}